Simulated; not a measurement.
{"formula": "Mg2Fe3Ge4", "space_group": "Fmmm", "property": "relaxed structure and formation energy", "method": {"name": "r²SCAN", "program": "dft", "known_error": "On magnetic metals in our tests, it missed measured formation enthalpies by 0.08 eV per atom and volumes by 2% on average. Its competing phases and elements may have used any of our builds. Put on one zero, their energies agreed within 0.13 meV per atom in nine of ten, but about one magnetic run in fifty ended in another state."}, "notes": ["A learned potential took the relaxation's first steps, and DFT finished it. No distortion of lower symmetry was looked for, except any that an order of spins or orbitals brings, so the crystal may be unstable against one.", "The hull is built from a list of measured and predicted phases of these elements, in the same method. Most of those were relaxed by a learned potential and then loosely by DFT, which in a few left the potential's cell as it was.", "In our tests the cohesive energies of 22 transition metals missed by 0.4 eV per atom on average, and a compound carries its elements' errors in proportion.", "The states at the Fermi level are averaged over about 0.1 eV.", "A label such as Fe1 counts that element's sites, in the structure's order.", "The formation energy is relative to hcp Mg, ferromagnetic bcc Fe and diamond Ge.", "Our list of phases has no other structure of this formula, so none was compared.", "r²SCAN puts the magnetic metals Cr, Fe and Co too low in energy beside many of their compounds, so one that has been made can seem unstable, most of all where that element is among its competing phases. In our tests, the formation energies of CoSb, Co₂P, Zr₂Co, HfCo₂, FeGe, FeSi and Cr₃Si lay about 0.1 to 0.2 eV per atom above measured ones, but those of Pt's alloys with Cr or Fe (CrPt₃, FePt, FePt₃ and Fe₃Pt) lay about as far below.", "r²SCAN can give a metal moments that are too large, or that the real one lacks, and can choose the wrong order."], "structure": {"cell": {"a": 5.29, "b": 8.882, "c": 12.047}, "sites": [["Mg", "8i", 0, 0, 0.3788], ["Fe", "4a", 0, 0, 0], ["Fe", "8e", 0.25, 0.25, 0], ["Ge", "16m", 0, 0.1725, 0.1599]], "relaxed_in": "r²SCAN", "before_relaxation": {"source": "a calculated one from the Alexandria database", "space_group": "Fmmm", "cell": {"a": 5.211, "b": 8.838, "c": 12.167}, "sites": [["Mg", "8i", 0, 0, 0.3823], ["Fe", "4a", 0, 0, 0], ["Fe", "8e", 0.25, 0.25, 0], ["Ge", "16m", 0, 0.1679, 0.1594]]}}, "values": {"formation_energy_eV_per_atom": 0.002, "energy_above_hull_meV_per_atom": 153, "cohesive_energy_eV_per_atom": 3.66, "band_gap_eV": 0.0, "states_at_fermi_level_per_eV_per_atom": 0.45, "unenhanced_sommerfeld_coefficient_mJ_per_K2_per_mol_of_atoms": 1.06, "density_g_per_cm3": 5.95, "volume_Å3_per_atom": 15.72, "magnetic_order": "antiferromagnetic", "kind_of_order_is_decided_in_this_method": true, "net_moment_μB_per_formula_unit": 0.0, "dimensions_of_bonding": 3, "is_polar": false, "nearest_neighbours_Å": {"Fe–Ge": 2.44, "Mg–Mg": 2.92}, "neighbours": {"Mg": "1 Mg at 2.92 Å, 8 Ge (2 at 2.95, 2 at 3.05 and 4 at 3.09 Å) and 6 Fe (4 at 2.97 and 2 at 3.02 Å)", "Fe1": "4 Ge at 2.46 Å, 4 Fe at 2.58 Å and 4 Mg at 3.02 Å", "Fe2": "4 Ge at 2.44 Å, 4 Fe (2 at 2.58 and 2 at 2.65 Å) and 4 Mg at 2.97 Å", "Ge": "3 Fe (2 at 2.44 and 1 at 2.46 Å), 1 Ge at 2.57 Å and 4 Mg (1 at 2.95, 1 at 3.05 and 2 at 3.09 Å) [3 more Ge at 2.98 to 3.07 Å]"}, "lowest_mixture_of_other_formulas": [{"formula": "Fe3Ge", "space_group": "Pm-3m", "share_of_atoms": 0.444, "formation_energy_eV_per_atom": -0.075, "structure_is_from": "the Materials Project"}, {"formula": "Mg2Ge", "space_group": "Fm-3m", "share_of_atoms": 0.333, "formation_energy_eV_per_atom": -0.351, "structure_is_from": "the Materials Project"}, {"formula": "Ge", "share_of_atoms": 0.222}], "energy_above_that_mixture_meV_per_atom": 153}, "run_times": {"relaxation_and_ground_state": ["The learned potential PET-OMat, first guess at the structure, which DFT may not use (9 atoms): 8 s on 4 vCPUs (AMD EPYC).", "r²SCAN single point, 10 runs (9 atoms): from 7 s (245 k-points, light settings) to 20 s (245 k-points, spin-polarised, light settings) on 4 vCPUs (AMD EPYC), summing to 2.3 min.", "r²SCAN single point, 14 runs (spin-polarised): from 7 s (18 atoms, 120 k-points, light settings) to 31 s (18 atoms, 336 k-points) on 16 vCPUs (AMD EPYC), summing to 3.2 min.", "r²SCAN relaxation, 5 runs (spin-polarised): from 14 s (9 atoms, 252 k-points, 7 steps) to 42 s (18 atoms, 144 k-points, 8 steps) on 16 vCPUs (AMD EPYC), summing to 2.3 min.", "r²SCAN single point with band energies (18 atoms, 336 k-points, bands at 155 k-points, spin-polarised): 34 s on 16 vCPUs (AMD EPYC).", "Together these used 1.8 vCPU-hours."]}}